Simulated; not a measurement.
{"formula": "Re", "space_group": "P6_3/mmc", "property": "dilute substitutional solute", "of": {"solute": "Al"}, "method": {"name": "r²SCAN supercell, relaxed in a fixed cell and corrected for its strain", "program": "dft", "known_error": "In pure non-magnetic metals, plain r²SCAN missed 22 measured heats of solution by 0.13 eV on average and up to 0.5, 32 changes of volume by 0.6 Å³ and up to 3.8, with transition metals' the worst, and 18 bindings with a vacancy by 0.07 eV and up to 0.2, and all three heats at saturation were 0.3 to 0.7 eV too high."}, "notes": ["One atom of Al took the place of one of Re in a supercell of 48 atoms that repeats every 9.6 Å, and the atoms were relaxed in the fixed cell.", "No site between the atoms was calculated. Each relaxation kept its starting symmetry, so a lower form with less would have been missed. Zero-point motion and the entropy of vibrations are left out.", "The values leave out spin–orbit coupling."], "caution": "The crystal's structure or ground state is in some doubt; see the notes after the results.", "values": {"replaces": "Re", "heat_of_solution_from_its_element_eV": -0.17, "heat_of_solution_at_saturation_eV": 0.75, "change_of_volume_Å3_per_solute_atom": -0.1, "strongest_binding_with_a_neighbouring_vacancy_eV": 0.18}, "structure": {"cell": {"a": 2.758, "c": 4.462}, "sites": [["Re", "2c", "1/3", "2/3", 0.25]], "relaxed_in": "r²SCAN", "starting_structure": "a measured one from the Crystallography Open Database"}, "ground_state": {"method": "r²SCAN", "program": "dft", "energy_above_hull_meV_per_atom": 0, "magnetic_order": "none"}, "notes_on_the_results": {"notes": ["Its heat of solution is −0.17 eV, counted from fcc Al (space group Fm-3m), so dissolving it gives off heat. At saturation the heat is 0.75 eV, with a chemical potential, counted from the element at 0 K, of −0.92 eV for Al, in equilibrium with solid Re₂Al from the Materials Project. The higher that is, the less dissolves.", "Relaxing moves the nearest atoms: 12 Re by 0.02 Å outwards on average. By the cell's stress and the host's bulk modulus, each atom of Al would hardly change the crystal's volume, by −0.1 Å³. No moment was put on the solute.", "Its binding energy with a vacancy of Re at 2.74 Å is 0.18 eV, so they attract. There the Al moves 0.06 Å towards the empty site. With other neighbours it is 0.11 eV for Re at 2.76 Å. Each is counted from the solute and the vacancy in cells of their own, with every cell corrected for its strain.", "The remaining notes are on the crystal's structure and ground state.", "Learned potentials relaxed some other structures of this formula and put them higher, and DFT didn't calculate them, so one may still be lower."]}, "run_times": {"this_property": ["Choice of a supercell: 3 s on 16 vCPUs (Intel Xeon).", "r²SCAN single point, 3 runs (2 atoms, 5,184 k-points): 8 to 11 s each on 4 vCPUs, summing to 28 s.", "r²SCAN single point, 8 runs: from 29 s (48 atoms, 25 k-points, spin-polarised) to 5.5 min (47 atoms, 6×6×6 k-mesh) on 16 vCPUs (AMD EPYC), summing to 17 min.", "r²SCAN relaxation in a fixed cell, 8 runs (25 k-points): from 25 s (48 atoms, 5 steps) to 89 s (47 atoms, 6 steps) on 16 vCPUs (AMD EPYC), summing to 7.4 min.", "Together these used 6.7 vCPU-hours.", "Its runs, timed or not, include those on the perfect crystal, but not any shared ones behind its elements' energies and its competing phases."]}}